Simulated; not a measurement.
{"material": "amorphous Al₀.₆Si₀.₄O₀.₃₈N₀.₈₈ on 4H-SiC", "family": "amorphous insulators on GaN and silicon carbide", "design": {"channel": "4H-SiC", "host": "Al", "guest": "Si", "share": 0.4, "nitrogen": 0.7}, "what": "one cell of amorphous Al₀.₆Si₀.₄O₀.₃₈N₀.₈₈", "formula": "Al35N51O22Si23", "method": "Quenched from the melt with the learned potential PET-MAD, which also gave the vibrations, and relaxed with its cell in r²SCAN (our DFT code). The gap with vibrations is from one snapshot, so its difference from the gap at rest is noisy. A gap is at Γ. It passes over one filled level for every 20 anions, and up to as many empty ones that are spread over fewer than ten atoms. The optical permittivity is from r²SCAN in VASP.", "check_against_measurements": {"summary": "Barriers for holes were compared with 18 photoemission values from three groups, mostly of simple oxides on GaN. A change of insulator within one group's values was 0.63 eV off, against 1.03 eV for predicting no change, but among the metal oxides alone it was hardly better than predicting no change. Barriers for electrons failed the same check (1.6 eV off, no better than no change), and oxynitrides, the interface's own dipole and the other properties are unchecked.", "properties": {"barrier for holes": {"bar": "missed, with an error in a change of 0.63 eV, where 0.5 was allowed and predicting no change gives 1.03", "least_change_taken_as_resolved": "0.65 eV"}}, "failed": {"barrier for electrons": "an error in a change of 1.63 eV, against a bar of 0.50 and 1.60 for predicting no change"}}, "known_limit": "Against 12 measured cases on GaN and SiC, ten of this method's conduction edges were within about 0.8 eV, as often high as low. MgO's was about 3 eV too low, and that of an oxide of Al and Ti 1.5 eV too high. So a change in the barrier for electrons between insulators was no better than predicting none.", "caveats": ["By our own rule, a cell is partly crystallised if its cations' strongest Bragg peak is over half a perfect crystal's. Glassy ones have 0.15 to 0.4 of it, and some lie between.", "The hybrid's gaps of these glasses can miss those of real films by about 2 eV either way. Silica's is 9.9 eV against a measured 8.9 (Afanas'ev and Stesmans, 2000), and MgO's barriers on GaN are 2.3 eV for holes and 0.1 for electrons, against a measured 1.2 and 2.8 (Supardan and colleagues, 2019)."], "quench_ps": 13.8, "partly_crystallised": false, "density_g_cm3": 2.827, "optical_permittivity_zz": 3.552, "gap_ev": {"r2scan": 3.016, "hse06": 3.878, "dielectric_dependent_pbe0": 4.889, "dielectric_dependent_pbe0_with_vibrations": 4.564}, "cations": {"Al": {"anions_around": 4.057, "median_bond_angstrom": 1.874}, "Si": {"anions_around": 3.957, "median_bond_angstrom": 1.72}}, "largest_force_left_ev_angstrom": 0.044, "structure_from_learned_potential": {"lattice_angstrom": [[11.619, 0.0, 0.0], [0.0, 11.619, 0.0], [0.0, 0.0, 11.619]], "sites_fractional": [["Al", 0.3192, 0.9628, 0.2078], ["Al", 0.5035, 0.5491, 0.1877], ["Al", 0.7405, 0.7475, 0.5671], ["N", 0.918, 0.3667, 0.4045], ["N", 0.9579, 0.955, 0.6588], ["Al", 0.729, 0.1989, 0.6863], ["Al", 0.1297, 0.8773, 0.2957], ["Al", 0.0456, 0.8185, 0.6882], ["Si", 0.1325, 0.2079, 0.6077], ["N", 0.2767, 0.915, 0.7377], ["O", 0.1288, 0.7853, 0.5672], ["Al", 0.1298, 0.64, 0.5938], ["N", 0.886, 0.7891, 0.4949], ["N", 0.4314, 0.1035, 0.6993], ["O", 0.7435, 0.8986, 0.6189], ["N", 0.6212, 0.7046, 0.4831], ["N", 0.1315, 0.3529, 0.6088], ["N", 0.2853, 0.8373, 0.2956], ["Si", 0.5855, 0.3025, 0.2365], ["O", 0.7008, 0.3942, 0.4902], ["Al", 0.9629, 0.6676, 0.4089], ["O", 0.6217, 0.5035, 0.817], ["Si", 0.6357, 0.8812, 0.2323], ["N", 0.9986, 0.1647, 0.5508], ["N", 0.0391, 0.1889, 0.3121], ["Al", 0.8772, 0.861, 0.3429], ["Si", 0.3266, 0.6936, 0.2816], ["N", 0.8247, 0.6366, 0.1079], ["N", 0.4123, 0.677, 0.1619], ["Si", 0.2038, 0.3073, 0.0052], ["N", 0.2455, 0.554, 0.6554], ["Si", 0.6369, 0.4562, 0.955], ["O", 0.325, 0.2916, 0.9376], ["Al", 0.8039, 0.3083, 0.0782], ["O", 0.8456, 0.5845, 0.8514], ["Si", 0.6841, 0.6534, 0.1188], ["Si", 0.3924, 0.9646, 0.6581], ["Si", 0.2874, 0.8396, 0.8651], ["N", 0.8771, 0.1718, 0.7719], ["O", 0.5607, 0.3444, 0.9649], ["Al", 0.7058, 0.636, 0.8029], ["Al", 0.5568, 0.0718, 0.1046], ["N", 0.8053, 0.9614, 0.9023], ["N", 0.6614, 0.7779, 0.8294], ["Si", 0.1543, 0.051, 0.0409], ["Al", 0.4073, 0.9917, 0.9583], ["N", 0.2841, 0.436, 0.442], ["O", 0.0991, 0.4182, 0.2742], ["N", 0.0404, 0.6225, 0.0253], ["Al", 0.4703, 0.7942, 0.0696], ["Al", 0.7446, 0.1124, 0.3963], ["Al", 0.7537, 0.9004, 0.0463], ["N", 0.1949, 0.1857, 0.0905], ["Al", 0.4873, 0.6342, 0.5308], ["Si", 0.6995, 0.6754, 0.3652], ["Al", 0.0233, 0.1973, 0.8684], ["N", 0.3945, 0.6838, 0.4133], ["Al", 0.0887, 0.6877, 0.8735], ["O", 0.3596, 0.3505, 0.6677], ["N", 0.4962, 0.4779, 0.5412], ["Al", 0.4468, 0.1692, 0.3266], ["N", 0.0667, 0.8502, 0.8475], ["N", 0.0753, 0.5582, 0.4638], ["Al", 0.8847, 0.5509, 0.9945], ["N", 0.6327, 0.7942, 0.1002], ["N", 0.2463, 0.1538, 0.5422], ["Al", 0.0158, 0.4127, 0.5233], ["N", 0.7408, 0.8066, 0.3025], ["Al", 0.9591, 0.9258, 0.9373], ["Al", 0.1497, 0.5456, 0.1239], ["N", 0.1038, 0.1351, 0.7405], ["Al", 0.4503, 0.2536, 0.007], ["Al", 0.158, 0.9986, 0.8154], ["N", 0.6274, 0.1992, 0.3416], ["N", 0.3641, 0.9537, 0.5124], ["N", 0.2496, 0.9769, 0.9471], ["Si", 0.8173, 0.4574, 0.4597], ["N", 0.4955, 0.4161, 0.2869], ["N", 0.5968, 0.5583, 0.049], ["N", 0.1544, 0.9814, 0.1704], ["N", 0.6716, 0.0805, 0.78], ["Al", 0.4129, 0.843, 0.4091], ["O", 0.7226, 0.1634, 0.5393], ["N", 0.455, 0.2618, 0.4632], ["O", 0.9056, 0.858, 0.0663], ["N", 0.0366, 0.0631, 0.9511], ["N", 0.2123, 0.601, 0.2591], ["O", 0.696, 0.3455, 0.1717], ["Si", 0.321, 0.6347, 0.7427], ["Al", 0.5199, 0.42, 0.6864], ["N", 0.5905, 0.2773, 0.7099], ["N", 0.2485, 0.6953, 0.8527], ["Si", 0.5375, 0.1479, 0.7879], ["Si", 0.2602, 0.4249, 0.5936], ["Si", 0.8695, 0.9216, 0.5514], ["O", 0.6332, 0.6162, 0.2528], ["N", 0.0285, 0.6539, 0.7224], ["O", 0.7818, 0.426, 0.9791], ["Si", 0.2572, 0.0375, 0.4533], ["Si", 0.4331, 0.4098, 0.4262], ["O", 0.768, 0.6394, 0.6643], ["O", 0.8914, 0.4655, 0.5971], ["N", 0.3119, 0.0882, 0.3173], ["O", 0.0877, 0.3166, 0.9236], ["N", 0.689, 0.0012, 0.1604], ["Si", 0.9879, 0.3254, 0.2835], ["N", 0.9999, 0.775, 0.2824], ["Si", 0.0118, 0.0939, 0.4205], ["Si", 0.1768, 0.5048, 0.362], ["N", 0.5033, 0.1168, 0.9363], ["Al", 0.8986, 0.5754, 0.7063], ["Al", 0.6151, 0.2727, 0.4896], ["O", 0.7864, 0.1881, 0.9873], ["N", 0.4411, 0.9581, 0.1093], ["Si", 0.9717, 0.0967, 0.6782], ["N", 0.492, 0.209, 0.164], ["N", 0.8716, 0.0118, 0.4179], ["Al", 0.5125, 0.7808, 0.7885], ["O", 0.5124, 0.8958, 0.6902], ["Al", 0.1692, 0.1337, 0.2388], ["Al", 0.9511, 0.7266, 0.1315], ["Al", 0.7014, 0.9173, 0.7727], ["N", 0.4548, 0.6596, 0.702], ["N", 0.118, 0.9917, 0.4132], ["Al", 0.3827, 0.2113, 0.5982], ["N", 0.8192, 0.5901, 0.3975], ["N", 0.4279, 0.8334, 0.9147], ["O", 0.9284, 0.3313, 0.1571], ["O", 0.5281, 0.9021, 0.3202], ["O", 0.2163, 0.4293, 0.0693], ["Si", 0.7854, 0.1041, 0.8781]]}, "structure_after_r2scan": {"lattice_angstrom": [[11.762, 0.006, -0.063], [0.006, 11.675, 0.092], [-0.063, 0.092, 11.365]], "sites_fractional": [["Al", 0.3168, 0.9652, 0.207], ["Al", 0.5049, 0.5522, 0.1881], ["Al", 0.7381, 0.7525, 0.5742], ["N", 0.9209, 0.3686, 0.4027], ["N", 0.955, 0.9561, 0.6581], ["Al", 0.7339, 0.2007, 0.6869], ["Al", 0.1301, 0.8768, 0.2986], ["Al", 0.0355, 0.8141, 0.6842], ["Si", 0.1333, 0.2066, 0.6078], ["N", 0.282, 0.916, 0.7357], ["O", 0.1258, 0.7817, 0.5681], ["Al", 0.1292, 0.6373, 0.5992], ["N", 0.885, 0.7908, 0.5003], ["N", 0.435, 0.1058, 0.6962], ["O", 0.7403, 0.9065, 0.6124], ["N", 0.6227, 0.7042, 0.4867], ["N", 0.134, 0.351, 0.6107], ["N", 0.2849, 0.8377, 0.2952], ["Si", 0.5826, 0.3027, 0.2377], ["O", 0.703, 0.3903, 0.4863], ["Al", 0.9614, 0.6686, 0.4144], ["O", 0.62, 0.5032, 0.8114], ["Si", 0.6373, 0.8802, 0.2359], ["N", 0.0007, 0.1662, 0.5475], ["N", 0.0421, 0.1936, 0.3068], ["Al", 0.8787, 0.8614, 0.3414], ["Si", 0.327, 0.6947, 0.2816], ["N", 0.8233, 0.6353, 0.1102], ["N", 0.4146, 0.6793, 0.163], ["Si", 0.2046, 0.3066, 0.999], ["N", 0.2452, 0.5521, 0.6619], ["Si", 0.6347, 0.4567, 0.9546], ["O", 0.3254, 0.2955, 0.9325], ["Al", 0.8004, 0.306, 0.0781], ["O", 0.8448, 0.58, 0.8538], ["Si", 0.6845, 0.6544, 0.1181], ["Si", 0.3963, 0.9684, 0.6577], ["Si", 0.2933, 0.8396, 0.8651], ["N", 0.8785, 0.1701, 0.7726], ["O", 0.557, 0.3469, 0.9614], ["Al", 0.7085, 0.6328, 0.7994], ["Al", 0.5553, 0.0729, 0.1063], ["N", 0.8033, 0.9578, 0.9008], ["N", 0.6638, 0.7752, 0.8168], ["Si", 0.1534, 0.0476, 0.0383], ["Al", 0.4051, 0.9949, 0.9566], ["N", 0.2842, 0.4383, 0.4433], ["O", 0.0954, 0.4287, 0.2677], ["N", 0.0373, 0.6185, 0.0296], ["Al", 0.4719, 0.7985, 0.0735], ["Al", 0.743, 0.1129, 0.3935], ["Al", 0.7545, 0.9014, 0.0494], ["N", 0.1963, 0.1824, 0.0829], ["Al", 0.489, 0.6349, 0.533], ["Si", 0.7021, 0.6746, 0.3694], ["Al", 0.0238, 0.1923, 0.869], ["N", 0.3929, 0.6856, 0.4173], ["Al", 0.0895, 0.6874, 0.8771], ["O", 0.3614, 0.3501, 0.6709], ["N", 0.4976, 0.4793, 0.5421], ["Al", 0.4466, 0.1692, 0.3279], ["N", 0.0622, 0.848, 0.8446], ["N", 0.0753, 0.5576, 0.4667], ["Al", 0.8838, 0.5467, 0.0], ["N", 0.6338, 0.7957, 0.0992], ["N", 0.2462, 0.1542, 0.5428], ["Al", 0.0168, 0.4113, 0.5259], ["N", 0.743, 0.8058, 0.3052], ["Al", 0.9565, 0.9222, 0.9361], ["Al", 0.1432, 0.5349, 0.1305], ["N", 0.1034, 0.1296, 0.7404], ["Al", 0.4491, 0.2549, 0.0043], ["Al", 0.1563, 0.99, 0.8101], ["N", 0.6207, 0.1965, 0.3456], ["N", 0.3671, 0.9567, 0.5099], ["N", 0.2482, 0.972, 0.9465], ["Si", 0.8185, 0.4545, 0.459], ["N", 0.4955, 0.4183, 0.2845], ["N", 0.5975, 0.5596, 0.0478], ["N", 0.1538, 0.9824, 0.1721], ["N", 0.6722, 0.0832, 0.7806], ["Al", 0.413, 0.8433, 0.409], ["O", 0.7291, 0.1631, 0.5394], ["N", 0.4535, 0.2647, 0.4628], ["O", 0.9044, 0.8559, 0.0696], ["N", 0.0332, 0.0578, 0.9527], ["N", 0.2141, 0.603, 0.2582], ["O", 0.6961, 0.3397, 0.1755], ["Si", 0.3207, 0.6356, 0.7466], ["Al", 0.5255, 0.4196, 0.6881], ["N", 0.5949, 0.2772, 0.7031], ["N", 0.2487, 0.6982, 0.8562], ["Si", 0.5405, 0.1501, 0.7854], ["Si", 0.2607, 0.4246, 0.5983], ["Si", 0.8668, 0.925, 0.549], ["O", 0.6342, 0.6175, 0.2551], ["N", 0.0278, 0.6503, 0.7254], ["O", 0.7758, 0.4241, 0.9789], ["Si", 0.2579, 0.0398, 0.4527], ["Si", 0.4329, 0.4118, 0.4263], ["O", 0.7739, 0.6357, 0.6611], ["O", 0.8928, 0.4586, 0.6009], ["N", 0.3114, 0.0912, 0.315], ["O", 0.0893, 0.3137, 0.9149], ["N", 0.6876, 0.0014, 0.1624], ["Si", 0.9889, 0.3296, 0.2798], ["N", 0.0007, 0.7749, 0.2861], ["Si", 0.0131, 0.0955, 0.4164], ["Si", 0.1771, 0.5096, 0.3648], ["N", 0.5028, 0.1185, 0.9353], ["Al", 0.9002, 0.5703, 0.7086], ["Al", 0.6137, 0.2709, 0.4959], ["O", 0.7858, 0.1849, 0.9894], ["N", 0.4398, 0.9601, 0.111], ["Si", 0.9714, 0.0965, 0.6765], ["N", 0.4898, 0.2105, 0.1633], ["N", 0.8734, 0.014, 0.4125], ["Al", 0.514, 0.7806, 0.788], ["O", 0.5177, 0.9026, 0.694], ["Al", 0.1698, 0.1346, 0.2358], ["Al", 0.95, 0.7229, 0.1339], ["Al", 0.6909, 0.9214, 0.7661], ["N", 0.45, 0.6652, 0.7025], ["N", 0.1193, 0.9946, 0.4136], ["Al", 0.3801, 0.2146, 0.5971], ["N", 0.821, 0.5896, 0.4003], ["N", 0.4318, 0.8362, 0.9151], ["O", 0.9274, 0.3379, 0.1508], ["O", 0.5307, 0.8975, 0.3233], ["O", 0.213, 0.4265, 0.0658], ["Si", 0.7871, 0.1006, 0.8794]]}, "run_times": ["r²SCAN and HSE06 on the channel's crystal in our DFT code (8 atoms): 8 s on 16 vCPUs (Intel Xeon).", "melt, quench and vibrations of the glass with PET-MAD, 6 runs (131 atoms): 1,250 to 4,583 s each on 4 vCPUs (AMD EPYC, Intel Xeon).", "r²SCAN relaxation of the glass in our DFT code, 6 runs (131 atoms): 103 to 404 s each on 16 vCPUs (AMD EPYC, Intel Xeon).", "levels of the glass in our DFT code, once with HSE06 and twice with dielectric-dependent PBE0, 6 runs (131 atoms): 139 to 274 s each on 16 vCPUs (AMD EPYC).", "melt and quench of the insulator on the channel with PET-MAD, 10 runs (301 atoms): 587 to 1,867 s each on 16 vCPUs (AMD EPYC, Intel Xeon).", "r²SCAN relaxation of the stack in our DFT code, 10 runs (397 atoms): 137 to 647 s each on 16 vCPUs (Intel Xeon)."]}